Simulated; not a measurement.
{"formula": "BaZr4N6", "space_group": "Cmcm", "property": "spin–orbit splittings at the band edges", "method": {"name": "r²SCAN with spin–orbit coupling", "program": "dft", "known_error": "In our tests on 11 semiconductors with no atom heavier than tellurium, r²SCAN's split-off energies were typically 5% under the measured ones (in Carrier and Wei, arXiv:cond-mat/0403409), while its gaps are usually too narrow, and its spin splittings have had only one test against measurement (Sakano et al., arXiv:1205.3005)."}, "notes": ["The bands, and so the gap, were made self-consistent with spin–orbit coupling, with no atom moved.", "The crystal has an inversion, which with time reversal keeps every level twofold, so no band's spins are split.", "Coordinates of k are in the reciprocal axes of the conventional cell."], "values": {"r²SCAN_gap_without_the_coupling_eV": 0.78, "r²SCAN_gap_with_the_coupling_eV": 0.77, "valence_top_at": "zone-boundary point k = (0, 1, 0)", "conduction_bottom_at": "zone-boundary point k = (0, 1, 0)", "valence_spin_splitting_meV": 0, "valence_spin_splitting_coefficient_α_eV_Å": 0, "conduction_spin_splitting_meV": 0, "conduction_spin_splitting_coefficient_α_eV_Å": 0}, "structure": {"cell": {"a": 3.27, "b": 10.889, "c": 17.207}, "sites": [["Ba", "4c", 0, 0.1518, 0.25], ["Zr", "8f", 0, 0.1011, 0.6363], ["Zr", "8f", 0, 0.3687, 0.5455], ["N", "4a", 0, 0, 0], ["N", "4c", 0, 0.8436, 0.25], ["N", "8f", 0, 0.2634, 0.0788], ["N", "8f", 0, 0.4761, 0.6439]], "relaxed_in": "r²SCAN", "starting_structure": "a calculated one from the Alexandria database"}, "ground_state": {"method": "r²SCAN", "program": "dft", "energy_above_hull_meV_per_atom": 13, "magnetic_order": "none"}, "notes_on_the_results": {"notes": ["Without the coupling, the valence edge at the zone-boundary point k = (0, 1, 0) has three levels within 123 meV. With it, the second pair of levels there lies 64 meV lower than the first, and the third 137 meV lower. The closest fit to one threefold level has a split-off energy of 50 meV. That doesn't count as a value, since unrelated levels can fit an energy so far under their spread by chance.", "Without the coupling, the conduction edge isn't a threefold level that lies clear of the other bands, so it gets no split-off energy.", "The remaining notes are on the crystal's structure and ground state.", "At its size, the gap in r²SCAN is typically 20 to 40% too narrow, by our tests, and can be under half the real one."]}, "run_times": {"this_property": ["r²SCAN+SOC single point with band energies (22 atoms, 48 k-points, with a search for the band edges over many further k-points): 32 s on 16 vCPUs (AMD EPYC)."]}}